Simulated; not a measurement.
{"material": "amorphous Al₀.₅Ti₀.₅O₁.₅N₀.₁₇ on monolayer WSe₂", "family": "amorphous insulators on monolayer channels", "design": {"channel": "WSe2", "host": "Al", "guest": "Ti", "share": 0.5, "nitrogen": 0.1}, "what": "one cell of amorphous Al₀.₅Ti₀.₅O₁.₅N₀.₁₇", "formula": "Al21Ti21N7O63", "method": "Quenched from the melt with the learned potential PET-MAD, which also gave the vibrations, and relaxed with its cell in r²SCAN (our DFT code). The gap with vibrations is from one snapshot, so its difference from the gap at rest is noisy. A gap is at Γ. It passes over one filled level for every 20 anions, and up to as many empty ones that are spread over fewer than ten atoms. The optical permittivity is from r²SCAN in VASP.", "check_against_measurements": {"summary": "This method failed its check, against 20 barriers for holes by photoemission on MoS₂ and WS₂ of one or more layers. A change of insulator was 1.31 eV off (root mean square), where 0.5 was allowed and predicting no change gives 1.28. The values were 1.0 eV off, and the worst, one each of TiO₂ and ZnO, 2.5 eV. Three changes of channel on silica were 0.95 eV off, against 0.57. Six conduction edges by internal photoemission were from 0.4 eV too low to 1.4 eV too high. These figures are from before hydrogen was tethered to the anions in the melt. The channel's gap, which the barrier for electrons subtracts, is unchecked, as are the density, the permittivity and the bonds.", "properties": {}}, "caveats": ["By our own rule, a cell is partly crystallised if its cations' strongest Bragg peak is over half a perfect crystal's. Glassy ones have 0.15 to 0.4 of it, and some lie between.", "The hybrid's gaps of these glasses can miss those of real films by about 2 eV either way. Silica's is 9.9 eV against a measured 8.9 (Afanas'ev and Stesmans, 2000)."], "quench_ps": 14.1, "partly_crystallised": false, "density_g_cm3": 3.246, "optical_permittivity_zz": 4.082, "gap_ev": {"r2scan": 3.078, "hse06": 4.254, "dielectric_dependent_pbe0": 4.971, "dielectric_dependent_pbe0_with_vibrations": 4.839}, "cations": {"Al": {"anions_around": 4.238, "median_bond_angstrom": 1.804}, "Ti": {"anions_around": 5.476, "median_bond_angstrom": 1.955}}, "largest_force_left_ev_angstrom": 0.043, "structure_from_learned_potential": {"lattice_angstrom": [[11.114, 0.0, 0.0], [0.0, 11.114, 0.0], [0.0, 0.0, 11.114]], "sites_fractional": [["N", 0.7218, 0.6977, 0.5557], ["O", 0.6119, 0.678, 0.0819], ["Ti", 0.8485, 0.8368, 0.5777], ["Ti", 0.0784, 0.5653, 0.442], ["Al", 0.8476, 0.2345, 0.898], ["O", 0.5527, 0.2319, 0.693], ["O", 0.344, 0.4347, 0.1695], ["Al", 0.1235, 0.9835, 0.0281], ["Al", 0.7941, 0.0057, 0.3861], ["O", 0.4571, 0.6563, 0.904], ["Al", 0.3319, 0.8302, 0.1255], ["O", 0.5581, 0.8506, 0.2667], ["O", 0.1766, 0.3236, 0.9243], ["Al", 0.6927, 0.1421, 0.1546], ["Al", 0.7326, 0.6344, 0.1737], ["Al", 0.3309, 0.3568, 0.8659], ["Ti", 0.1802, 0.8854, 0.7847], ["O", 0.3206, 0.8874, 0.4434], ["Al", 0.4553, 0.1221, 0.7532], ["O", 0.3347, 0.2081, 0.8092], ["O", 0.284, 0.4477, 0.7474], ["O", 0.6011, 0.4604, 0.1265], ["Ti", 0.2095, 0.3909, 0.6209], ["Ti", 0.3012, 0.1269, 0.2243], ["O", 0.9212, 0.2308, 0.5624], ["O", 0.6941, 0.0964, 0.3105], ["O", 0.8493, 0.8613, 0.751], ["Al", 0.7977, 0.588, 0.4474], ["O", 0.7745, 0.8464, 0.4022], ["O", 0.1971, 0.033, 0.892], ["O", 0.7696, 0.3267, 0.7687], ["O", 0.3191, 0.4199, 0.5065], ["O", 0.4632, 0.8574, 0.0342], ["O", 0.8641, 0.0074, 0.5318], ["Ti", 0.6146, 0.7465, 0.4116], ["Ti", 0.0492, 0.0468, 0.2968], ["Ti", 0.8625, 0.3141, 0.4325], ["O", 0.0055, 0.7299, 0.1567], ["O", 0.7907, 0.2258, 0.0587], ["O", 0.0904, 0.4964, 0.5911], ["O", 0.6908, 0.5586, 0.8779], ["Al", 0.6677, 0.9958, 0.9081], ["O", 0.7817, 0.7871, 0.1749], ["O", 0.1913, 0.6824, 0.455], ["N", 0.4623, 0.402, 0.9491], ["O", 0.8003, 0.4442, 0.5127], ["Ti", 0.1531, 0.1803, 0.8263], ["Ti", 0.4857, 0.8098, 0.8641], ["O", 0.0426, 0.0029, 0.7185], ["O", 0.8635, 0.597, 0.7462], ["Ti", 0.161, 0.8392, 0.4651], ["O", 0.7905, 0.0794, 0.8566], ["O", 0.4075, 0.0306, 0.6327], ["O", 0.7829, 0.3532, 0.2717], ["O", 0.9947, 0.9241, 0.9589], ["Al", 0.4638, 0.4739, 0.4857], ["Al", 0.5742, 0.2074, 0.3624], ["N", 0.6803, 0.5969, 0.326], ["Al", 0.6441, 0.4379, 0.2787], ["O", 0.3348, 0.6892, 0.1829], ["N", 0.1396, 0.0712, 0.1623], ["Ti", 0.0186, 0.1027, 0.5827], ["O", 0.2142, 0.2376, 0.3117], ["O", 0.4474, 0.1083, 0.3557], ["O", 0.9928, 0.7956, 0.5438], ["O", 0.6846, 0.2405, 0.4882], ["O", 0.1394, 0.2257, 0.6634], ["O", 0.3662, 0.1978, 0.0987], ["O", 0.3451, 0.9551, 0.2226], ["O", 0.4929, 0.635, 0.4831], ["Al", 0.0641, 0.4132, 0.9941], ["Ti", 0.0693, 0.7246, 0.9874], ["Al", 0.0769, 0.3059, 0.2876], ["Ti", 0.3976, 0.8792, 0.6054], ["O", 0.534, 0.3788, 0.3782], ["O", 0.1085, 0.0416, 0.465], ["Al", 0.2547, 0.5619, 0.1657], ["Ti", 0.4572, 0.3418, 0.107], ["O", 0.6649, 0.0096, 0.0691], ["Al", 0.4443, 0.9461, 0.3529], ["O", 0.9039, 0.7032, 0.9535], ["Al", 0.8523, 0.3669, 0.1145], ["O", 0.1189, 0.745, 0.83], ["O", 0.147, 0.5305, 0.2837], ["O", 0.217, 0.8611, 0.6283], ["Al", 0.8204, 0.469, 0.83], ["Ti", 0.6151, 0.8438, 0.1117], ["O", 0.8967, 0.979, 0.2652], ["Al", 0.9274, 0.9949, 0.835], ["O", 0.5314, 0.8806, 0.484], ["N", 0.1208, 0.5656, 0.0455], ["O", 0.0771, 0.8686, 0.322], ["O", 0.3447, 0.8679, 0.8023], ["O", 0.9647, 0.1926, 0.3233], ["O", 0.6641, 0.8325, 0.9054], ["O", 0.0065, 0.4008, 0.3945], ["Ti", 0.662, 0.324, 0.6331], ["O", 0.1957, 0.8406, 0.0412], ["O", 0.0186, 0.3695, 0.1502], ["O", 0.5668, 0.4722, 0.62], ["Ti", 0.5561, 0.544, 0.9746], ["Ti", 0.8021, 0.7165, 0.8363], ["Al", 0.5803, 0.6361, 0.6225], ["O", 0.8475, 0.5312, 0.1373], ["O", 0.5778, 0.2441, 0.1981], ["O", 0.5316, 0.0183, 0.8415], ["Ti", 0.9178, 0.804, 0.2806], ["O", 0.5148, 0.7618, 0.6962], ["N", 0.9074, 0.3916, 0.9449], ["N", 0.9379, 0.638, 0.362], ["O", 0.9928, 0.1638, 0.8746], ["Ti", 0.0043, 0.568, 0.1955]]}, "structure_after_r2scan": {"lattice_angstrom": [[11.007, 0.043, -0.068], [0.043, 11.008, 0.002], [-0.068, 0.002, 11.306]], "sites_fractional": [["N", 0.7244, 0.6986, 0.5509], ["O", 0.6079, 0.6803, 0.0826], ["Ti", 0.8487, 0.837, 0.5776], ["Ti", 0.0823, 0.5622, 0.4391], ["Al", 0.8466, 0.2351, 0.9002], ["O", 0.5541, 0.2303, 0.6907], ["O", 0.3454, 0.431, 0.172], ["Al", 0.1216, 0.9841, 0.0258], ["Al", 0.7953, 0.0041, 0.3858], ["O", 0.451, 0.6582, 0.906], ["Al", 0.3329, 0.83, 0.1261], ["O", 0.5576, 0.8533, 0.268], ["O", 0.1759, 0.3238, 0.9241], ["Al", 0.6946, 0.1432, 0.1573], ["Al", 0.729, 0.6351, 0.1737], ["Al", 0.3289, 0.3586, 0.8656], ["Ti", 0.1797, 0.8834, 0.7822], ["O", 0.3204, 0.8897, 0.4458], ["Al", 0.456, 0.1223, 0.7522], ["O", 0.3355, 0.2094, 0.8083], ["O", 0.2811, 0.4499, 0.7485], ["O", 0.6008, 0.4608, 0.1259], ["Ti", 0.2106, 0.3906, 0.6221], ["Ti", 0.3019, 0.1263, 0.2227], ["O", 0.9215, 0.2315, 0.559], ["O", 0.6953, 0.0974, 0.3105], ["O", 0.8479, 0.8616, 0.75], ["Al", 0.7994, 0.5895, 0.4436], ["O", 0.777, 0.8443, 0.3997], ["O", 0.1959, 0.0318, 0.8918], ["O", 0.7701, 0.3263, 0.7687], ["O", 0.3207, 0.4186, 0.5101], ["O", 0.4619, 0.8612, 0.0345], ["O", 0.8625, 0.0066, 0.5304], ["Ti", 0.6161, 0.7482, 0.4096], ["Ti", 0.0518, 0.0462, 0.297], ["Ti", 0.8618, 0.313, 0.4287], ["O", 0.0067, 0.7307, 0.156], ["O", 0.7896, 0.2258, 0.0598], ["O", 0.0895, 0.4959, 0.5876], ["O", 0.6872, 0.5583, 0.8835], ["Al", 0.6673, 0.9976, 0.9126], ["O", 0.7801, 0.7884, 0.1744], ["O", 0.1961, 0.6796, 0.4536], ["N", 0.4612, 0.4004, 0.9508], ["O", 0.8032, 0.4451, 0.5073], ["Ti", 0.1535, 0.1801, 0.8256], ["Ti", 0.4857, 0.8112, 0.8654], ["O", 0.0415, 0.0001, 0.7172], ["O", 0.8523, 0.5969, 0.7466], ["Ti", 0.1616, 0.8366, 0.468], ["O", 0.7885, 0.0805, 0.8587], ["O", 0.406, 0.0314, 0.6335], ["O", 0.7821, 0.3531, 0.27], ["O", 0.9915, 0.9255, 0.9575], ["Al", 0.4653, 0.4746, 0.4858], ["Al", 0.574, 0.2084, 0.362], ["N", 0.6787, 0.5985, 0.3241], ["Al", 0.6411, 0.438, 0.2773], ["O", 0.3392, 0.6881, 0.1832], ["N", 0.1363, 0.0703, 0.1611], ["Ti", 0.0206, 0.1033, 0.5831], ["O", 0.2144, 0.2339, 0.3114], ["O", 0.4469, 0.1091, 0.3547], ["O", 0.9944, 0.7935, 0.5454], ["O", 0.6845, 0.2402, 0.4872], ["O", 0.1392, 0.2249, 0.6645], ["O", 0.3641, 0.1951, 0.0963], ["O", 0.3432, 0.9531, 0.2253], ["O", 0.494, 0.6365, 0.4836], ["Al", 0.0633, 0.4119, 0.9962], ["Ti", 0.071, 0.7235, 0.989], ["Al", 0.0768, 0.3057, 0.2858], ["Ti", 0.4001, 0.8784, 0.605], ["O", 0.5331, 0.3801, 0.3774], ["O", 0.1082, 0.0413, 0.4668], ["Al", 0.2572, 0.5609, 0.1671], ["Ti", 0.4567, 0.339, 0.1056], ["O", 0.6636, 0.0119, 0.0707], ["Al", 0.4427, 0.9464, 0.3552], ["O", 0.9064, 0.6984, 0.9524], ["Al", 0.8502, 0.3682, 0.114], ["O", 0.1201, 0.7445, 0.8333], ["O", 0.1501, 0.5291, 0.2825], ["O", 0.2205, 0.8549, 0.6285], ["Al", 0.8155, 0.4692, 0.8329], ["Ti", 0.6137, 0.847, 0.1151], ["O", 0.8973, 0.9797, 0.2664], ["Al", 0.9263, 0.9961, 0.8327], ["O", 0.533, 0.882, 0.4839], ["N", 0.1232, 0.5644, 0.0482], ["O", 0.0796, 0.8679, 0.3239], ["O", 0.345, 0.8693, 0.8028], ["O", 0.965, 0.1933, 0.3227], ["O", 0.6656, 0.8334, 0.9085], ["O", 0.0084, 0.4012, 0.3911], ["Ti", 0.6647, 0.3215, 0.6321], ["O", 0.1957, 0.8405, 0.0426], ["O", 0.0184, 0.3688, 0.1497], ["O", 0.5707, 0.4719, 0.6178], ["Ti", 0.5524, 0.5461, 0.977], ["Ti", 0.8014, 0.7198, 0.8383], ["Al", 0.5846, 0.6376, 0.62], ["O", 0.8471, 0.5333, 0.1388], ["O", 0.577, 0.2447, 0.1997], ["O", 0.5307, 0.019, 0.8435], ["Ti", 0.92, 0.8038, 0.2784], ["O", 0.5181, 0.7612, 0.6979], ["N", 0.9047, 0.3926, 0.948], ["N", 0.9401, 0.6389, 0.3587], ["O", 0.9918, 0.1646, 0.8699], ["Ti", 0.0048, 0.5679, 0.1962]]}, "run_times": ["r²SCAN and HSE06 on the channel in our DFT code, 2 runs (3 to 12 atoms): 24 to 45 s each on 16 vCPUs (AMD EPYC, Intel Xeon).", "melt, quench and vibrations of the glass with PET-MAD, 6 runs (112 atoms): 2,227 to 2,305 s each on 4 vCPUs (AMD EPYC).", "r²SCAN relaxation of the glass in our DFT code, 6 runs (112 atoms): 220 to 938 s each on 16 vCPUs (AMD EPYC).", "levels of the glass in our DFT code, once with HSE06 and twice with dielectric-dependent PBE0, 6 runs (112 atoms): 280 to 652 s each on 16 vCPUs (AMD EPYC).", "melt and quench of the film with PET-MAD, 16 runs (145 atoms): 2,297 to 2,906 s each on 4 vCPUs (AMD EPYC, Intel Xeon).", "relaxation of the sheet on the film with PET-MAD and D3, 16 runs (181 atoms): 449 to 1,106 s each on 4 vCPUs (AMD EPYC, Intel Xeon).", "r²SCAN+rVV10 relaxation of the stack in our DFT code, 16 runs (181 atoms): 94 to 203 s each on 16 vCPUs (AMD EPYC, Intel Xeon)."]}